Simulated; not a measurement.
{"formula": "SrCo2(PO4)2", "space_group": "P-1", "property": "band gap", "method": {"name": "HSE06, without phonons or spin–orbit coupling", "program": "dft", "known_error": "In our tests on 44 magnetic insulators of 3d metals, HSE06 missed the measured gap, mostly an edge of absorption, by 0.7 eV on average, and was usually too wide."}, "notes": ["Whether the gap is direct is judged in the zone of the magnetic cell, which is twice as large as the crystal's primitive cell and folds its bands.", "Excitations within a partly filled d shell can absorb light far below this gap.", "The remaining notes are on the crystal's structure and ground state.", "A crystal with this formula and space group has been made, but this one began from another, predicted structure, and needn't have the same arrangement of atoms.", "r²SCAN+U can choose the wrong magnetic order, or give one to a crystal that really has none."], "structure": {"cell": {"a": 5.491, "b": 6.758, "c": 9.281, "alpha": 110.48, "beta": 101.31, "gamma": 98.18}, "sites": [["Sr", "2i", 0.25, 0.202, 0.448], ["Co", "2i", 0.1412, 0.8506, 0.058], ["Co", "2i", 0.4918, 0.3983, 0.149], ["P", "2i", 0.1077, 0.5767, 0.2647], ["P", "2i", 0.3408, 0.0262, 0.8015], ["O", "2i", 0.1202, 0.954, 0.8672], ["O", "2i", 0.1199, 0.4136, 0.1001], ["O", "2i", 0.1547, 0.4763, 0.7041], ["O", "2i", 0.1625, 0.8056, 0.2669], ["O", "2i", 0.2418, 0.9964, 0.6297], ["O", "2i", 0.322, 0.5467, 0.3841], ["O", "2i", 0.4557, 0.1129, 0.1874], ["O", "2i", 0.4886, 0.2638, 0.9145]], "relaxed_in": "r²SCAN+U (U = 2.3 eV on Co)", "starting_structure": "a calculated one from the Open Quantum Materials Database"}, "values": {"band_gap_eV": 4.5, "gap_type": "direct", "least_direct_gap_eV": 4.5, "sizes_of_the_largest_moments_within_atomic_spheres_μB": {"Co": 2.6}}, "ground_state": {"method": "r²SCAN+U", "program": "dft", "energy_above_hull_meV_per_atom": 0, "band_gap_eV": 3.33, "magnetic_order": "antiferromagnetic"}, "run_times": {"this_property": ["HSE06 single point with band energies (52 atoms, 12 k-points, bands at 7 k-points, spin-polarised): 1.7 min on 32 vCPUs (AMD EPYC)."]}}